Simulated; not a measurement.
{"formula": "SrZnIn", "space_group": "P6_3/mmc", "property": "Bader charges", "method": {"name": "r²SCAN, with Bader's analysis of the density", "program": "our DFT code", "known_error": "In our tests on over 100 crystals, our DFT code's and VASP's mean charges of an element differed by 0.01 e in the median, and by about 0.3 e at most, in perchlorates, where our DFT code's match a calculation with all the electrons."}, "notes": ["A Bader charge is not an oxidation state: in a salt it's usually smaller, and in an alloy it also counts how the atoms share the space.", "Our own script averages the atoms' charges, and gives any maximum of the density on a bond between two like atoms of a non-metal or metalloid to those atoms.", "Electrons between the atoms, as in an electride, count as an atom's unless the density has a maximum there."], "values": {"mean_charges_e": {"Sr": 1.35, "Zn": -0.56, "In": -0.79}, "mean_basin_volumes_Å3": {"Sr": 20.7, "Zn": 26.5, "In": 35.5}}, "structure": {"cell": {"a": 4.805, "c": 8.262}, "sites": [["Sr", "2a", 0, 0, 0], ["Zn", "2c", "1/3", "2/3", 0.25], ["In", "2d", "1/3", "2/3", 0.75]], "relaxed_in": "r²SCAN", "starting_structure": "a calculated one from the Alexandria database"}, "ground_state": {"method": "r²SCAN", "program": "our DFT code", "energy_above_hull_meV_per_atom": 30, "magnetic_order": "none"}, "notes_on_the_results": {"notes": ["The remaining notes are on the crystal's structure and ground state.", "Another structure of this formula, one from OQMD in space group Pnma, lies 26 meV per atom below the crystal."]}, "run_times": {"this_property": ["Our DFT code, r²SCAN single point with Bader charges (6 atoms, 600 k-points): 12 s on 4 vCPUs (Intel Xeon)."]}}